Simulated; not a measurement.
{"formula": "Tl2PbCeS4", "space_group": "P2/m", "property": "refractive index and optical absorption", "method": {"name": "r²SCAN with spin–orbit coupling, by independent particles, with the shift that would give HSE06's gap without the coupling, and without excitons, local fields or phonons", "program": "dft", "known_error": "In our tests it missed 15 measured gaps of compounds of Tl, Pb or Bi by 0.4 eV on average, mostly too low, and eight refractive indices were 4% too high."}, "notes": ["Each transition is smeared by 0.1 eV, which limits how well an onset is placed.", "The remaining notes are on the crystal's structure and ground state.", "r²SCAN leaves the 4f electron of trivalent Ce at the Fermi level, which can make an insulator a metal. A partly filled 4f shell has several states in r²SCAN, and a calculation can end in one that is up to 0.1 eV per atom above the lowest.", "The ground state's two gaps alone don't show whether spin–orbit coupling has inverted the bands.", "Without spin–orbit coupling, the gap in r²SCAN+rVV10 of a compound of Pb, Bi or Po can be far wider than the real one, as it is in PbTe and Bi₂Te₃.", "With spin–orbit coupling a gap in r²SCAN+rVV10 is usually too narrow, unless the bands are inverted, so it needn't be nearer the real one than the gap without."], "caution": "Some of these results are doubtful; see the notes after them.", "values": {"refractive_index_at_long_wavelengths": 3.03, "electronic_permittivity": 9.16, "refractive_index_at_589_nm": 3.29, "refractive_index_at_589_nm_by_polarisation": {"at 37° from c": 3.21, "along b": 3.29, "at 19° from a": 3.36}, "birefringence_at_long_wavelengths": 0.068, "birefringence_at_589_nm": 0.144, "abbe_number": null, "onset_of_direct_absorption_at_1_per_μm_eV": 1.11, "onset_above_band_gap_eV": 0.39, "onset_of_direct_absorption_at_10_per_μm_eV": 2.44, "direct_absorption_at_589_nm_per_μm": 7.9, "efficiency_of_an_ideal_solar_cell_0.5_μm_thick_by_direct_absorption_percent": 17.6}, "structure": {"cell": {"a": 7.221, "b": 4.153, "c": 7.664, "beta": 107.93}, "sites": [["Tl", "1a", 0, 0, 0], ["Tl", "1e", 0.5, 0.5, 0], ["Pb", "1f", 0, 0.5, 0.5], ["Ce", "1g", 0.5, 0, 0.5], ["S", "2m", 0.2622, 0, 0.7103], ["S", "2n", 0.2823, 0.5, 0.2946]], "relaxed_in": "r²SCAN+rVV10", "starting_structure": "a calculated one from the Alexandria database"}, "ground_state": {"method": "r²SCAN+rVV10", "program": "dft", "energy_above_hull_meV_per_atom": 20, "magnetic_order": "none"}, "notes_on_the_results": {"notes": ["Every transition is moved up by 0.73 eV, which without the coupling would make the least direct gap 1.04 eV, as in HSE06. The coupling narrows r²SCAN's least direct gap by 0.10 eV, to 0.21 eV, which the shift makes 0.94 eV. It narrows r²SCAN's band gap by 0.15 eV, and the same change turns the 0.86 eV in HSE06 into 0.72 eV.", "Some polarisation reaches 1 per μm at 1.03 eV, and at 1.25 eV all of them do, a spread of 0.22 eV. The first polarisation lies along b and the last at 29° from a, 90° apart.", "Up to 8 eV, the mean ε₂, smoothed by 0.1 eV, has a peak of 15 at 4.8 eV.", "Light of 589 nm lies above the direct gap, so the index there is the real part of a complex one, which we haven't tested and which can change fast with the wavelength. The mean index rises by 0.2124 from 656 to 486 nm, for an Abbe number of 10.8, which doesn't count, since the crystal absorbs at or near those wavelengths.", "Sunlight (AM1.5G) offers 59.8 mA/cm² above the band gap of 0.72 eV, of which a film 500 nm thick on a mirror, with no reflection at its front, absorbs 44.2 by direct transitions. With only the radiative loss of a perfect absorber with that gap, a film's efficiency would be 17.6%. That is as uncertain as the absorption near the edge.", "Without the coupling, by the same functional and shift, absorption would reach 1 per μm at 1.28 eV, which is 0.42 eV above its band gap of 0.86 eV; the spread between polarisations would be 0.13 eV; at 589 nm the absorption would be 9.8 per μm and the index 3.18; a film's efficiency would be 19.9%.", "The shift exceeds the unshifted direct gap with the coupling, so the strength of the absorption near the edge is uncertain. r²SCAN misplaces the f levels of Ce, so the transitions from or to them are unreliable.", "The remaining notes are on the crystal's structure and ground state.", "Its Ce comes out tetravalent, with no moment, which is doubtful in a compound without N, O, F or Cl: in our tests Ce was trivalent in all 30 such compounds that had a gap and a measured structure, though most of their formulas ask for that. So the real crystal, if it exists, may have moments on Ce, and then a narrower gap or none, whatever the method's usual error."]}, "run_times": {"this_property": ["r²SCAN single point, 2 runs (8 atoms): 6 s (48 k-points) and 18 s (168 k-points) on 4 vCPUs (Intel Xeon).", "r²SCAN single point with band energies (8 atoms, 96 k-points, bands at 181 k-points): 11 s on 16 vCPUs (Intel Xeon).", "r²SCAN single point with band energies (8 atoms, 96 k-points, bands at 39 k-points): 26 s on 4 vCPUs (Intel Xeon).", "HSE06 single point with band energies (8 atoms, 72 k-points, bands at 6 k-points): 2.6 min on 16 vCPUs (Intel Xeon).", "HSE06 single point (8 atoms, 72 k-points): 42 s on 16 vCPUs (AMD EPYC).", "r²SCAN+SOC single point with band energies (8 atoms, 72 k-points, with a search for the band edges over many further k-points): 13 s on 16 vCPUs (Intel Xeon).", "r²SCAN+SOC ground state and band symmetries (8 atoms, 96 k-points): 48 s on 16 vCPUs (Intel Xeon).", "r²SCAN+SOC single point with independent-particle optics (8 atoms, 252 k-points, 2,016-point k-mesh for the optics, 104 empty bands): 36 min on 16 vCPUs (Intel Xeon).", "r²SCAN single point with independent-particle optics (8 atoms, 252 k-points, 2,016-point k-mesh for the optics, 90 bands): 54 s on 16 vCPUs (Intel Xeon).", "r²SCAN single point with independent-particle optics (8 atoms, 144 k-points, 72-point k-mesh for the optics, 90 bands, k·p interpolation between the k-points): 80 s on 4 vCPUs (Intel Xeon).", "Together these used 11 vCPU-hours."]}}